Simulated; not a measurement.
{"formula": "Mg2AgGa2", "space_group": "P4/mbm", "property": "electric field gradients and quadrupole couplings", "method": {"name": "r²SCAN", "program": "dft", "known_error": "In our tests on 74 crystals, 83 quadrupole couplings of various elements lay typically 10% from the measured ones, and within 25% four times in five, though small ones can be far off."}, "notes": ["The gradients are for atoms at rest. Vzz is the tensor's principal value of largest size. A coupling is the size of eQVzz/h, for the isotope's tabulated quadrupole moment Q (Stone, IAEA, INDC(NDS)-0833, 2021)."], "caution": "Some of these results are doubtful; see the notes after them.", "values": {"sites": {"Mg": {"Vzz_1e21_V_per_m2": 0.74, "asymmetry": 0.13, "isotope": "25Mg", "quadrupole_coupling_size_MHz": 3.55, "highest_NQR_line_MHz": 1.06}, "Ag": {"Vzz_1e21_V_per_m2": 9.94, "asymmetry": 0.0}, "Ga": {"Vzz_1e21_V_per_m2": -1.62, "asymmetry": 0.26, "Vzz_axis": "at right angles to c (towards a neighbouring Ga)", "isotope": "69Ga", "quadrupole_coupling_size_MHz": 6.71, "highest_NQR_line_MHz": 3.4}}}, "structure": {"cell": {"a": 6.711, "c": 4.175}, "sites": [["Mg", "4g", 0.1687, 0.6687, 0], ["Ag", "2b", 0, 0, 0.5], ["Ga", "4h", 0.3669, 0.8669, 0.5]], "relaxed_in": "r²SCAN", "starting_structure": "a calculated one from the Alexandria database"}, "ground_state": {"method": "r²SCAN", "program": "dft", "energy_above_hull_meV_per_atom": 41, "magnetic_order": "none"}, "notes_on_the_results": {"notes": ["By Löwdin's projections, Ga's p orbital along the axis of Vzz holds 0.92 electrons, and the two across it 1.09 each on average. These counts move charge from anions to cations, so they compare only between sites with like neighbours, and to about 0.03 electron. In our tests an imbalance of under 0.2 electron followed the gradient poorly.", "At Mg and Ag, a coarser mesh of k-points may change the gradient by up to a quarter, or by 0.04 × 10²¹ V/m² where it is small."]}, "run_times": {"this_property": ["r²SCAN single point with electric field gradients (10 atoms, 2,106 k-points): 13 s on 16 vCPUs (AMD EPYC).", "r²SCAN single point with electric field gradients (10 atoms, 980 k-points): 19 s on 4 vCPUs (AMD EPYC).", "r²SCAN single point (10 atoms, 504 k-points): 36 s on 4 vCPUs (Intel Xeon).", "Together these used 7.1 vCPU-minutes."]}}